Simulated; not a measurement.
{"formula": "MgCd2WO6", "space_group": "P2_1/c", "property": "relaxed structure and formation energy", "method": {"name": "r²SCAN", "program": "dft", "known_error": "On oxides and halides in our tests, it missed measured formation enthalpies by 0.07 eV per atom and volumes by 1% on average. Its competing phases and elements may have used any of our builds. Put on one zero, their energies agreed within 0.13 meV per atom in nine of ten, but about one magnetic run in fifty ended in another state."}, "notes": ["A learned potential took the relaxation's first steps, and DFT finished it. No distortion of lower symmetry was looked for, except any that an order of spins or orbitals brings, so the crystal may be unstable against one.", "The values with spin–orbit coupling rest on a further run, with no atom moved. All the others leave it out.", "The hull is built from a list of measured and predicted phases of these elements, in the same method. Most of those were relaxed by a learned potential and then loosely by DFT, which in a few left the potential's cell as it was.", "In our tests the cohesive energies of 22 transition metals missed by 0.4 eV per atom on average, and a compound carries its elements' errors in proportion.", "A label such as O1 counts that element's sites, in the structure's order.", "The formation energy is relative to hcp Mg, hcp Cd, bcc W and O₂ molecules.", "Our list of phases has no other structure of this formula, so none was compared.", "In a wide-gap oxide of Ti, V, Nb, Ta, Mo or W, the gap in r²SCAN is typically 0 to 15% below the measured edge of absorption, by our tests."], "values": {"formation_energy_eV_per_atom": -2.082, "energy_above_hull_meV_per_atom": 13, "cohesive_energy_eV_per_atom": 4.97, "band_gap_eV": 3.03, "gap_is_direct": false, "least_direct_gap_eV": 3.15, "density_g_per_cm3": 7.71, "volume_Å3_per_atom": 11.39, "magnetic_order": "none", "formation_energy_with_spin_orbit_eV_per_atom": -2.075, "band_gap_with_spin_orbit_eV": 2.97, "least_direct_gap_with_spin_orbit_eV": 3.1, "dimensions_of_bonding": 3, "is_polar": false, "nearest_neighbours_Å": {"W–O": 1.92, "Mg–O": 2.07, "Cd–O": 2.25}, "neighbours": {"Mg": "6 O (2 at 2.07, 2 at 2.09 and 2 at 2.10 Å) [MgO₆ octahedron]", "Cd": "8 O at 2.25 to 2.74 Å [2 more O at 3.19 to 3.26 Å]", "W": "6 O (2 at 1.92, 2 at 1.93 and 2 at 1.94 Å) [WO₆ octahedron]", "O1": "1 W at 1.94 Å, 1 Mg at 2.10 Å and 2 Cd at 2.25 and 2.37 Å", "O2": "1 W at 1.92 Å, 1 Mg at 2.07 Å and 3 Cd (1 at 2.29, 1 at 2.61 and 1 at 2.72 Å)", "O3": "1 W at 1.93 Å, 1 Mg at 2.09 Å and 3 Cd (1 at 2.25, 1 at 2.60 and 1 at 2.74 Å)"}, "shortest_distances_of_other_pairs_Å": {"Cd–W": 3.16, "Mg–Cd": 3.17, "Cd–Cd": 3.76, "Mg–W": 3.84}, "lowest_mixture_of_other_formulas": [{"formula": "MgWO4", "space_group": "P2/c", "share_of_atoms": 0.6, "formation_energy_eV_per_atom": -2.655, "structure_is_from": "the Materials Project"}, {"formula": "CdO", "space_group": "Fm-3m", "share_of_atoms": 0.4, "formation_energy_eV_per_atom": -1.257, "structure_is_from": "the Materials Project"}], "energy_above_that_mixture_meV_per_atom": 13}, "structure": {"cell": {"a": 5.359, "b": 5.498, "c": 9.399, "beta": 124.66}, "sites": [["Mg", "2a", 0, 0, 0], ["Cd", "4e", 0.2606, 0.0446, 0.7504], ["W", "2d", 0.5, 0, 0.5], ["O", "4e", 0.1608, 0.0379, 0.2607], ["O", "4e", 0.2572, 0.6905, 0.0488], ["O", "4e", 0.372, 0.2101, 0.0565]], "relaxed_in": "r²SCAN", "before_relaxation": {"source": "a calculated one from the Alexandria database", "space_group": "P2_1/c", "cell": {"a": 5.444, "b": 5.581, "c": 9.565, "beta": 124.58}, "sites": [["Mg", "2a", 0, 0, 0], ["Cd", "4e", 0.2601, 0.0426, 0.7504], ["W", "2d", 0.5, 0, 0.5], ["O", "4e", 0.1599, 0.0393, 0.2607], ["O", "4e", 0.2576, 0.692, 0.0492], ["O", "4e", 0.3714, 0.2101, 0.0573]]}}, "notes_on_the_results": {"notes": ["Through its 6 O, Mg shares faces with 2 Cd, edges with 4 Cd, and corners with 2 Cd and 6 W. Through its 8 O, Cd shares faces with 1 Mg and 1 W, edges with 2 Mg, 4 Cd and 2 W, and corners with 1 Mg, 6 Cd and 1 W. Through its 6 O, W shares faces with 2 Cd, edges with 4 Cd, and corners with 6 Mg and 2 Cd.", "No moments survive from a start with parallel spins.", "The band gap is indirect, from Γ to the zone-boundary point k = (0.5, 0, 0). The least direct gap lies at Γ. Here k is in the reciprocal axes of the conventional cell."]}, "run_times": {"relaxation_and_ground_state": ["The learned potential PET-MAD, first guess at the structure, which DFT may not use (20 atoms): 10 s on 4 vCPUs (Intel Xeon).", "r²SCAN single point, 2 runs (20 atoms, 36 k-points): 14 s and 22 s (spin-polarised) on 4 vCPUs (Intel Xeon).", "r²SCAN single point (20 atoms, 200 k-points): 5 s on 16 vCPUs (AMD EPYC).", "r²SCAN relaxation (20 atoms, 36 k-points, 5 steps): 8 s on 16 vCPUs (Intel Xeon).", "r²SCAN single point with band energies (20 atoms, 36 k-points, bands at 96 k-points): 13 s on 16 vCPUs (Intel Xeon).", "r²SCAN single point with band energies (20 atoms, 36 k-points, bands at 20 k-points): 18 s on 4 vCPUs (Intel Xeon).", "r²SCAN+SOC single point with band energies (20 atoms, 36 k-points, bands at 11 k-points): 22 s on 16 vCPUs (Intel Xeon).", "Together these used 17 vCPU-minutes."]}}